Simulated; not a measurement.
{"formula": "Hf3ZrO8", "space_group": "P1", "property": "doping limits", "method": {"name": "r²SCAN supercells of the charged native defects, at one k-point, corrected for their size, and set against HSE06's band edges", "program": "VASP 6.6.1, with our DFT code for the band edges and the permittivity, and pydefect 0.10.1 for the correction", "known_error": "Where two crystals' limits differed by 0.75 eV or more, the one with the lower value had reached the higher measured carrier density in 26 of 26 p-type pairs, mostly against three oxides, and 36 of 47 n-type ones, and in wide gaps the limits can be too hopeful by 0.7 eV or more."}, "notes": ["The limits are from vacancies of Hf, Zr and O; interstitial Hf, Zr and O; the antisites O on Hf, O on Zr, Hf on O and Zr on O. Of the sites of O, only three were calculated. Net charges are in brackets, with any spin. With its electrons paired, each is taken at its usual charges, or, if it has none, at growing charges of both signs, up to one that is too great for it, and beyond 4 only as far as its ions' full charges lead. Unpaired electrons are tried where one of those states has a level for them. A listed state needn't be the defect's stable one anywhere in the gap, and at a high charge may include carriers that the host traps beside it. The supercell has 96 atoms, and its images lie 10.5 Å apart. There, at one mean-value k-point, away from Γ, VASP relaxed 133 defect structures with PBEsol, and then, with r²SCAN, each defect's best at each charge that it held. A relaxation stops, often at its first step in the second functional, once it is predicted to gain under 4 meV more in the first or 8 meV in the second, and that gain is counted. One that runs out of steps may have up to 50 meV left. The size correction (after Kumagai and Oba) uses a static permittivity of 20 to 25 by axis.", "A limit is the Fermi level at which the first of these native defects costs nothing, and says nothing of whether a dopant dissolves or is shallow.", "The remaining notes are on the crystal's structure and ground state.", "The gap in r²SCAN is typically 20 to 30% too narrow, by our tests."], "caution": "Some of these results are doubtful; see the notes after them.", "values": {"host_band_gap_eV": 5.78, "p_type_limit_above_valence_band_eV": 0.97, "n_type_limit_below_conduction_band_eV": 0.26, "growth_for_these_limits": "the best for each doping", "are_only_lower_bounds": true}, "structure": {"cell": {"a": 5.041, "b": 5.069, "c": 5.256, "alpha": 90.09, "beta": 90.01, "gamma": 90.15}, "sites": [["Hf", "1a", 0, 0, 0], ["Hf", "1a", 0, 0.5007, 0.4353], ["Hf", "1a", 0.5346, 0.5004, 0.9356], ["Zr", "1a", 0.5329, 0.0008, 0.4989], ["O", "1a", 0.1954, 0.1417, 0.3358], ["O", "1a", 0.2008, 0.6429, 0.1035], ["O", "1a", 0.3369, 0.1406, 0.8374], ["O", "1a", 0.3373, 0.6371, 0.6027], ["O", "1a", 0.7301, 0.2514, 0.1981], ["O", "1a", 0.7312, 0.7498, 0.2353], ["O", "1a", 0.8069, 0.2504, 0.7001], ["O", "1a", 0.8076, 0.7491, 0.7367]], "relaxed_in": "r²SCAN", "starting_structure": "an ordered model of a disordered alloy, made by putting other elements into a structure from the Materials Project or the Crystallography Open Database and relaxing it with the learned potential PET-OMat"}, "ground_state": {"method": "r²SCAN", "program": "our DFT code", "energy_above_hull_meV_per_atom": 20, "magnetic_order": "none"}, "repeats": [{"of": "the study of doping limits", "report": ["With r²SCAN, our DFT code recomputed the defects that set a limit in VASP, or come within 0.15 eV of that, on VASP's structures, with its own PAW files and elemental energies. The conditions of growth, the permittivity and HSE06's shift of the band edges weren't recomputed. Our DFT code's orbitals weren't examined, so VASP's runs decide which states count, and which of them move with a band edge. VASP's values are in brackets. Counted from its band edge into the gap, the p-type limit is 0.98 eV (0.97) and the n-type limit is 0.28 eV (0.26)."], "run_times": {"this_calculation": ["Our DFT code, r²SCAN single point, 5 runs (1 k-point): from 29 s (96 atoms) to 71 s (97 atoms, spin-polarised, charged cell) on 4 vCPUs (AMD EPYC), summing to 3.4 min.", "pydefect, finite-size charge corrections, 4 runs: 2 to 3 s each on 4 vCPUs (AMD EPYC), summing to 10 s.", "Together these used 14 vCPU-minutes."]}}], "notes_on_the_results": {"notes": ["Aligned by the mean electrostatic potential, HSE06's valence-band top lies 0.72 eV below r²SCAN's, and its conduction-band bottom 0.43 eV above r²SCAN's, whose gap is 4.63 eV with the supercell's settings. These values leave out spin–orbit coupling, which narrows the ground state's gap by 0.03 eV. HSE06 can make a gap this wide too narrow, and both limits too hopeful. In our tests the limits were up to 0.7 eV too hopeful in main-group oxides and nitrides, and the gaps fell shortest in salts, while those of titanates and a tantalate were about right. The chemical potentials are bounded by the crystal's competing phases, calculated in our DFT code with r²SCAN at 0 K, and by O₂ at 1000 K and 1 bar, with free energies from CODATA and the NIST-JANAF tables. Any lower form of its own formula is ignored. These energies put the crystal 20 meV per atom above its competing phases of other formulas, which is within the functional's error, so it is taken as level with them, which narrows the chemical potentials' range or fixes them.", "p-type limit: 0.97 eV, counted from the valence-band top into the gap. With the Fermi level there, the O vacancy (2+) costs nothing. This is with chemical potentials, counted from the elements at 0 K, of −9.21 eV for Hf, −9.03 eV for Zr and −1.10 eV for O, in equilibrium with O₂ gas at 1000 K and 1 bar, solid HfO₂ from the Materials Project and solid ZrO₂ from the Materials Project.", "In that growth, with the Fermi level at the valence-band top, the formation energies, in the order in which the donors would pin it, are −1.93 eV for the O vacancy (2+), −3.65 eV for Hf on O (6+), −3.11 eV for Zr on O (6+), −1.55 eV for interstitial Hf (4+), −0.43 eV for interstitial Zr (4+), −0.24 eV for Hf on O (5+, spin 1/2), −0.02 eV for Zr on O (5+, spin 1/2), 2.47 eV for interstitial Hf (3+, spin 1/2), 3.71 eV for Zr on O (4+, spin 1), 4.03 eV for Hf on O (4+), 3.04 eV for interstitial Zr (3+, spin 1/2), 1.59 eV for the O vacancy (+, spin 1/2), 6.88 eV for Zr on O (3+, spin 1/2), 7.25 eV for Hf on O (3+, spin 1/2), 10.47 eV for Zr on O (2+), 10.96 eV for Hf on O (2+), 7.12 eV for O on Zr (+, spin 1/2), 7.31 eV for O on Hf (+, spin 1/2), 14.37 eV for Zr on O (+, spin 1/2) and 14.97 eV for Hf on O (+, spin 1/2). Around the O vacancy (2+), its 2 nearest Hf (at first 2.03 to 2.13 Å away) move about 0.25 Å outwards, and its nearest Zr (at first 2.16 Å away) moves about 0.2 Å outwards.", "n-type limit: 0.26 eV, counted from the conduction-band bottom into the gap. With the Fermi level there, the Zr vacancy (4−) costs nothing. By HSE06's edges that is too near the edge to tell whether n-type doping is hindered. This is with chemical potentials, counted from the elements at 0 K, of −0.57 eV for Hf, −0.39 eV for Zr and −5.42 eV for O, in equilibrium with solid HfO₂ from the Materials Project, solid ZrO₂ from the Materials Project and solid ZrO (structure by analogy). The limit depends on how stable solid ZrO really is, for which only a predicted structure was used.", "In that growth, with the Fermi level at the conduction-band bottom, the formation energies, in the order in which the acceptors would pin it, are −1.05 eV for the Zr vacancy (4−), −1.01 eV for the Hf vacancy (4−), −0.39 eV for interstitial O (3−, spin 1/2), −0.58 eV for O on Hf (6−), −0.08 eV for interstitial O (2−), 0.04 eV for O on Zr (6−), 2.94 eV for O on Hf (5−, spin 1/2), 2.98 eV for O on Zr (5−, spin 1/2), 3.96 eV for Zr on O (5−, spin 1/2), 4.30 eV for Zr on O (4−, spin 1), 3.35 eV for the Zr vacancy (3−, spin 1/2), 4.69 eV for Hf on O (4−), 4.15 eV for the Hf vacancy (3−, spin 1/2), 5.77 eV for O on Hf (4−), 5.79 eV for O on Zr (4−), 4.98 eV for Zr on O (3−, spin 1/2), 5.42 eV for Hf on O (3−, spin 1/2), 5.13 eV for Hf on O (2−), 5.24 eV for Zr on O (2−), 8.98 eV for O on Zr (3−, spin 1/2), 9.14 eV for O on Hf (3−, spin 1/2), 3.93 eV for interstitial O (−, spin 1/2), 5.51 eV for Zr on O (−, spin 1/2), 12.29 eV for O on Zr (2−), 12.40 eV for O on Hf (2−), 16.45 eV for O on Zr (−, spin 1/2) and 16.54 eV for O on Hf (−, spin 1/2). Where a defect costs more at a greater charge, by these energies it never takes that charge with the Fermi level in the gap. Around the Zr vacancy (4−), its 7 nearest O (at first 2.04 to 2.26 Å away) move by 0.1 to 0.3 Å outwards.", "O on Hf (2+) and O on Zr (2+) are left out, since each doesn't hold that charge here, and takes electrons from the valence band or from distant atoms. Hf on O (−) is left out, since it doesn't hold that charge here, and gives electrons to the conduction band or to distant atoms. Whether a defect holds a charge was tested only in PBEsol or r²SCAN, so a state that is left out might be held with the Fermi level between r²SCAN's band edge and HSE06's. The n-type limit lies beyond r²SCAN's own band edge, so such a state could pin the Fermi level sooner. A hole or an electron in a wide orbital that is made of a band's own states is taken to move with that band's edge from r²SCAN to HSE06. The formation energies above include that change, which is 0.72 eV for the Hf vacancy (3−, spin 1/2).", "A self-trapped electron in the perfect crystal, which isn't counted here, costs nothing with the Fermi level 0.44 eV below the conduction-band bottom, so by this method it pins the Fermi level there first."]}, "run_times": {"this_property": ["Our DFT code, r²SCAN single point (12 atoms, 90 k-points): 11 s on 4 vCPUs (AMD EPYC).", "Our DFT code, HSE06 single point with band energies (12 atoms, 36 k-points, bands at 2 k-points): 37 s on 16 vCPUs (AMD EPYC).", "Our DFT code, r²SCAN single point with band energies (12 atoms, 128 k-points, bands at 4 k-points): 13 s on 4 vCPUs (AMD EPYC).", "Our DFT code, r²SCAN DFPT Γ-point phonons, permittivity and Born charges with their ground state (12 atoms, 90 k-points, 90-point k-mesh for the density and further k-points of its own for the field's response): 76 s on 16 vCPUs (Intel Xeon).", "pydefect, finite-size charge corrections, 184 runs: 2 to 4 s each on 4 vCPUs, summing to 7.2 min.", "Its runs, timed or not, include those on the perfect crystal, and any on an element, but not those behind its hull of competing phases."]}}